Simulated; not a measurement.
{"title": "The residual resistivity of TiSi2 (C54) with Zn on sites of Si, 2.9 for each 100 of all its sites, which is 4% of its Si sites", "composition, at.%": {"Ti": 33.3, "Si": 63.8, "Zn": 2.9}, "the perfect crystal": "TiSi2 (C54), Fddd (70)", "series": ["The residual resistivity of TiSi2 (C54) with Zn on sites of Si", "The residual resistivity of TiSi2 (C54) with defects, about 3 for each 100 of all the crystal's sites", "The residual resistivity of silicides with Zn on sites of Si, about 3 for each 100 of all the crystal's sites"], "method": "The Kubo–Greenwood formula, summed by our own script on the levels and velocities of plane-wave PAW DFT in VASP 6.6.1, in r²SCAN, PBEsol and LDA, all on structures that PBEsol relaxed at 400 eV on 2×2×2 k-points. Each method has one self-consistent run on each cell, on 8 other inequivalent k-points, at 400 eV, with a Gaussian smearing of 0.1 eV and the PBE PAW datasets Si, Ti_pv and Zn. The runs have no spin, and no moments were tried. A periodic cell conducts perfectly by itself, so each one's conductivity, as a mean over directions, was summed with an added scattering rate η of 0.1 to 0.5 eV (a Lorentzian's half width), and fitted to 1/(ρ + aη) + cη. The result is the cells' mean ρ, and the extrapolation is our own. The atoms are at rest, so it leaves out phonons, as well as grain boundaries, surfaces, spin–orbit coupling and localisation beyond the cell.", "structures found by": "Three supercells of different shapes each had 70 Ti and 140 Si sites. In each, 6 random Si atoms were replaced by Zn. Each cell was shaken and relaxed on the learned potential PET-MAD, and PBEsol then relaxed its atoms and its cell. The disorder is frozen in, and wasn't annealed. We didn't calculate whether the crystal would hold so much, or would hold it in this form, so a real film may instead have other defects, clusters or a second phase.", "our tests": "We compared about 680 of our results with about 3 defects for each 100 sites, in PBEsol, with the dilute limit by another method and program, which they needn't match exactly. In hosts with ample carriers, about 530 defects with no spin gave a median of 0.99 times that limit, with four fifths between 0.78 and 1.22 times, and all between 0.3 and 2.5. Another 70 weak scatterers, whose limit is under 5 µΩ·cm, gave 0.8 to 2.3 times, and 34 that were run with spin 0.2 to 1.9. In semimetals and other hosts with few carriers, 46 gave 0.1 to 3.3 times. That leaves out the cases that we call unresolved and ten whose guests lay in another place, and no larger amount was compared. The functionals share these errors, so their spread is no bound on them.", "lab check": "This method narrowly passed its lab check on crystals. r²SCAN (or PBEsol, for three with moments) was off by a factor of 1.32 on average, where our limit for passing is 1.35, against the measured residual resistivities of 21 crystals with 2 to 26% of vacancies or solutes. It gave 0.6 to 1.3 times the measured value, but 3.5 times for one nitride whose perfect crystal is unstable. It put in the right order all ten pairs that differ only in amount, and whose measured values differ by over 20%. None had interstitials or exchanged atoms, and none was of NiAl, TiN, Ru, Mo, Rh or Ir.", "results": {"r²SCAN": {"the residual resistivity, in µΩ·cm": 19.9, "the same from each cell alone, µΩ·cm": [17.8, 20.7, 21.1], "the same from η of 0.2 to 0.6 eV, µΩ·cm": 22.3, "the same for the perfect crystal, which should give zero, µΩ·cm": 1.1, "states at the Fermi level, per eV and atom": 0.4, "the perfect crystal's states there": 0.36}, "PBEsol": {"the residual resistivity, in µΩ·cm": 19.9, "the same from each cell alone, µΩ·cm": [18.0, 20.6, 20.9], "the same from η of 0.2 to 0.6 eV, µΩ·cm": 22.7, "the same for the perfect crystal, which should give zero, µΩ·cm": 1.4, "states at the Fermi level, per eV and atom": 0.43, "the perfect crystal's states there": 0.39}, "LDA": {"the residual resistivity, in µΩ·cm": 20.1, "the same from each cell alone, µΩ·cm": [18.3, 20.9, 21.1], "the same from η of 0.2 to 0.6 eV, µΩ·cm": 23.0, "the same for the perfect crystal, which should give zero, µΩ·cm": 1.4, "states at the Fermi level, per eV and atom": 0.43, "the perfect crystal's states there": 0.4}}, "the methods' range, as % of their mean": 1, "the resistivity over the number of defects for each 100 of all the sites, µΩ·cm": {"r²SCAN": 7.0, "PBEsol": 7.0, "LDA": 7.0}, "each element's rough share of the states at the Fermi level within the atoms' spheres, in r²SCAN, %": {"Ti": 82, "Si": 16, "Zn": 2}, "the relaxed cells, in PBEsol": {"density, g/cm³": 4.27, "the perfect crystal's density, g/cm³": 4.18, "swelling over the perfect crystal with as many sites, % by volume (unsure by 0.5 points or more)": 0.8, "the largest principal strain of any cell against the perfect crystal, at equal volumes, % (unsure by up to 2 points)": 0.1, "rms move of the atoms from their sites, Å": 0.04, "shortest and typical distance from an atom of the first element to the nearest of the second, Å": {"Zn–Zn": [2.57, 4.8], "Zn–Ti": [2.59, 2.6], "Zn–Si": [2.52, 2.53], "Ti–Ti": [3.06, 3.15], "Ti–Si": [2.48, 2.53], "Si–Si": [2.48, 2.52]}}, "the first cell": {"vectors, Å": [[-4.77, -12.283, 4.261], [4.773, 4.1, 12.802], [-11.934, 8.195, 4.269]], "atoms, Å": [["Si", -3.57, -8.9, 6.4], ["Si", -14.31, -2.73, 12.78], ["Si", -2.38, -5.43, 8.53], ["Si", -3.56, -3.37, 6.4], ["Si", -3.59, -0.71, 6.39], ["Si", -2.38, -2.72, 8.57], ["Si", -2.4, 2.76, 8.54], ["Si", -1.23, 0.67, 6.39], ["Si", -1.19, 3.39, 6.42], ["Si", -0.03, 1.32, 8.56], ["Si", -4.77, -5.44, 12.79], ["Si", -3.57, -7.49, 10.67], ["Si", -3.57, -4.8, 10.66], ["Si", -2.38, -6.86, 12.79], ["Si", -2.38, -1.34, 12.82], ["Si", -1.19, -3.36, 10.67], ["Si", -0.01, -2.71, 12.79], ["Si", -0.01, 2.78, 12.79], ["Si", 1.12, 0.7, 10.71], ["Si", 1.2, 3.39, 10.66], ["Si", 2.38, 1.35, 12.82], ["Si", -2.39, -5.43, 17.05], ["Si", -1.18, -7.48, 14.93], ["Si", -1.2, -4.8, 14.93], ["Si", -4.76, -10.94, 4.24], ["Si", -4.78, -5.44, 4.28], ["Si", 1.19, -3.39, 14.93], ["Si", 1.2, -0.71, 14.97], ["Si", -2.39, -6.87, 4.27], ["Si", -1.21, -3.36, 2.17], ["Si", -1.14, -0.67, 2.13], ["Si", -11.98, 5.48, 8.55], ["Si", -4.75, -9.55, 8.51], ["Si", -5.98, 0.71, 6.41], ["Si", -5.97, 3.39, 6.4], ["Si", -4.78, 1.35, 8.55], ["Si", -9.55, -5.43, 12.8], ["Si", -3.59, 4.8, 6.42], ["Si", -8.35, -4.8, 10.65], ["Si", -2.39, 5.44, 8.54], ["Si", -7.15, -1.34, 12.79], ["Si", -5.97, -3.39, 10.66], ["Si", -5.96, -0.69, 10.66], ["Si", -4.77, -2.75, 12.8], ["Si", -4.77, 2.76, 12.8], ["Si", -3.53, 0.69, 10.67], ["Si", -3.59, 3.4, 10.67], ["Si", -2.37, 1.33, 12.8], ["Si", -2.38, 6.86, 12.8], ["Si", -1.19, 4.82, 10.68], ["Si", -5.97, -4.79, 14.91], ["Si", 0.03, 5.49, 12.83], ["Si", -4.77, -1.33, 17.06], ["Si", -3.57, -3.38, 14.91], ["Si", -3.57, -0.69, 14.93], ["Si", -2.4, -2.76, 17.08], ["Si", -7.17, -1.35, 4.26], ["Si", -1.2, 0.71, 14.97], ["Si", -1.2, 3.39, 14.93], ["Si", -4.72, -2.72, 4.28], ["Si", -4.77, 2.76, 4.28], ["Si", -3.56, 0.67, 2.15], ["Si", -2.41, 1.37, 4.26], ["Si", -7.15, -5.43, 8.53], ["Si", -6.01, -7.5, 6.4], ["Si", -5.95, -4.79, 6.4], ["Si", -4.77, -6.85, 8.53], ["Si", -4.77, -1.33, 8.52], ["Si", -8.35, 4.81, 6.4], ["Si", -13.17, -4.76, 10.63], ["Si", -7.16, 5.45, 8.53], ["Si", -11.94, -1.37, 12.79], ["Si", -10.73, -3.38, 10.62], ["Si", -10.73, -0.69, 10.67], ["Si", -9.53, -2.76, 12.76], ["Si", -9.54, 2.75, 12.8], ["Si", -8.35, 0.72, 10.67], ["Si", -8.36, 3.38, 10.67], ["Si", -7.16, 1.35, 12.8], ["Si", -7.18, 6.9, 12.8], ["Si", -5.97, 4.82, 10.66], ["Si", -6.04, 7.57, 10.68], ["Si", -4.78, 5.45, 12.8], ["Si", -9.57, -1.36, 17.05], ["Si", -8.35, -3.37, 14.91], ["Si", -8.33, -0.69, 14.93], ["Si", -7.15, -2.75, 17.06], ["Si", -7.16, 2.77, 17.06], ["Si", -5.96, 0.72, 14.93], ["Si", -5.97, 3.4, 14.93], ["Si", -4.77, 1.35, 17.06], ["Si", -9.55, 2.75, 4.27], ["Si", -3.59, 4.8, 14.93], ["Si", -3.58, 7.49, 14.94], ["Si", -7.18, 1.35, 4.28], ["Si", -11.92, -5.44, 8.52], ["Si", -10.68, -7.52, 6.39], ["Si", -10.74, -4.8, 6.38], ["Si", -9.52, -6.86, 8.51], ["Si", -9.54, -1.34, 8.52], ["Si", -8.35, -3.36, 6.39], ["Si", -8.36, -0.7, 6.4], ["Si", -7.16, -2.75, 8.52], ["Si", -7.16, 2.76, 8.54], ["Si", -13.12, 0.71, 10.66], ["Si", -1.18, -4.8, 6.42], ["Si", -11.93, 1.35, 12.8], ["Si", -0.01, -1.35, 8.55], ["Si", -10.75, 4.8, 10.67], ["Si", -10.71, 7.5, 10.71], ["Si", -9.55, 5.44, 12.81], ["Si", 2.45, 2.68, 8.53], ["Si", -13.1, -0.74, 14.93], ["Si", 0.0, -5.41, 12.79], ["Si", -10.73, 0.73, 14.92], ["Si", -10.73, 3.4, 14.94], ["Si", -9.54, 1.35, 17.05], ["Si", -9.54, 6.87, 17.09], ["Si", -8.34, 4.81, 14.93], ["Si", -8.33, 7.53, 14.96], ["Si", -7.16, 5.45, 17.08], ["Si", -7.13, 10.97, 17.1], ["Si", -5.97, 8.9, 14.96], ["Si", -10.76, -0.72, 19.15], ["Si", -9.55, 5.43, 4.26], ["Si", -14.33, -1.38, 8.53], ["Si", -8.34, 0.72, 19.16], ["Si", -13.13, -0.7, 6.4], ["Si", -11.93, -2.76, 8.5], ["Si", -11.93, 2.76, 8.55], ["Si", -10.74, 0.71, 6.4], ["Si", -10.74, 3.38, 6.42], ["Si", -9.55, 1.35, 8.54], ["Si", -9.54, 6.9, 8.54], ["Ti", -1.19, -6.14, 10.67], ["Ti", -2.38, -8.18, 8.53], ["Ti", -1.21, 2.12, 10.67], ["Ti", -2.42, 0.02, 8.5], ["Ti", -3.58, -6.13, 14.91], ["Ti", 0.0, 4.09, 8.54], ["Ti", -1.19, -2.05, 14.95], ["Ti", -2.38, -4.09, 12.79], ["Ti", -3.61, -2.06, 2.08], ["Ti", 0.02, 0.02, 12.89], ["Ti", -5.96, -10.23, 6.38], ["Ti", 2.39, 4.09, 12.8], ["Ti", -3.57, -6.14, 6.4], ["Ti", -4.77, -8.18, 4.27], ["Ti", -1.17, -2.05, 6.45], ["Ti", -2.38, -4.15, 4.29], ["Ti", 1.16, 2.05, 6.42], ["Ti", 0.01, 0.01, 4.32], ["Ti", -3.59, 6.16, 10.67], ["Ti", -4.78, 4.1, 8.54], ["Ti", -5.96, -2.04, 14.93], ["Ti", -7.16, -4.09, 12.78], ["Ti", -3.58, 2.05, 14.93], ["Ti", -4.77, 0.01, 12.8], ["Ti", -1.23, 6.12, 14.95], ["Ti", -2.39, 4.11, 12.8], ["Ti", -8.35, -6.08, 6.39], ["Ti", -4.79, -4.07, 17.0], ["Ti", -5.97, -2.05, 6.4], ["Ti", -7.16, -4.09, 4.28], ["Ti", -3.59, 2.05, 6.41], ["Ti", -4.82, 0.02, 4.26], ["Ti", -5.96, -6.15, 10.66], ["Ti", -7.13, -8.18, 8.59], ["Ti", -3.61, -2.06, 10.68], ["Ti", -4.76, -4.08, 8.53], ["Ti", -10.67, -2.0, 14.86], ["Ti", -11.9, -4.1, 12.72], ["Ti", -8.34, 2.06, 14.93], ["Ti", -9.54, 0.0, 12.8], ["Ti", -5.97, 6.15, 14.93], ["Ti", -7.16, 4.1, 12.79], ["Ti", -8.34, -2.03, 19.19], ["Ti", -4.75, 8.18, 12.8], ["Ti", -10.74, -2.04, 6.38], ["Ti", -7.15, 0.01, 17.05], ["Ti", -8.36, 2.05, 6.41], ["Ti", -4.78, 4.1, 17.07], ["Ti", -5.96, 6.15, 6.39], ["Ti", -7.16, 4.1, 4.27], ["Ti", -8.34, -2.04, 10.65], ["Ti", -9.53, -4.1, 8.51], ["Ti", -5.97, 2.05, 10.67], ["Ti", -7.17, 0.01, 8.54], ["Ti", 1.24, -2.05, 10.67], ["Ti", 0.0, -4.09, 8.54], ["Ti", -8.37, 10.25, 15.0], ["Ti", -9.6, 8.17, 12.89], ["Ti", -10.73, 2.05, 19.17], ["Ti", -11.93, 0.06, 17.04], ["Ti", -13.13, 2.05, 6.42], ["Ti", -9.54, 4.11, 17.07], ["Ti", -10.73, 6.08, 6.42], ["Ti", -7.16, 8.21, 17.11], ["Ti", -13.08, -2.02, 10.64], ["Ti", -14.29, -4.11, 8.44], ["Ti", -10.74, 2.04, 10.67], ["Ti", -11.93, -0.01, 8.53], ["Ti", -8.35, 6.1, 10.67], ["Ti", -9.55, 4.11, 8.54], ["Zn", -15.48, -3.41, 10.65], ["Zn", -1.2, -0.67, 10.69], ["Zn", -2.39, -1.34, 4.25], ["Zn", -8.37, -8.88, 6.39], ["Zn", -8.37, 8.87, 10.66], ["Zn", -7.14, 9.57, 12.8]]}, "run_times": ["relaxations with the learned potential PET-MAD, and not DFT, 4 runs (210 atoms): 29 to 32 s each on 4 vCPUs (AMD EPYC, Intel Xeon).", "PBEsol relaxation, in VASP, 4 runs (210 atoms): 601 to 1,432 s each on 32 vCPUs (AMD EPYC, Intel Xeon).", "r²SCAN single point with optical matrix elements, in VASP, 6 runs (210 atoms): 2,403 to 3,402 s each on 32 vCPUs (AMD EPYC, Intel Xeon).", "PBEsol single point with optical matrix elements, in VASP, 6 runs (210 atoms): 1,251 to 2,320 s each on 32 vCPUs (AMD EPYC, Intel Xeon).", "LDA single point with optical matrix elements, in VASP, 6 runs (210 atoms): 875 to 1,991 s each on 32 vCPUs (AMD EPYC, Intel Xeon)."]}